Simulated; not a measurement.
{"formula": "C12H11BrO2", "space_group": "P2_1", "property": "relaxed structure and formation energy", "method": {"name": "r²SCAN+rVV10", "program": "dft", "known_error": "On molecular and organic crystals with hydrogen in our tests, none with a Hubbard U, it put 14 formation energies 0.1 eV per atom below their measured enthalpies, and made volumes 5% too small, on average. Its competing phases and elements may have used any of our builds. Put on one zero, their energies agreed within 0.13 meV per atom in nine of ten, but about one magnetic run in fifty ended in another state."}, "notes": ["The hull is built from a list of measured and predicted phases of these elements, in the same method. Most of those were relaxed by a learned potential and then loosely by DFT, which in a few left the potential's cell as it was.", "The formation energy leaves out zero-point energy, which matters with so much hydrogen.", "The cohesive energy is relative to free atoms, and not to free molecules.", "An organic compound can lie far above the hull and still keep, since its bonds change only over high barriers.", "The groups are judged by their atoms' distances, and leave out bonds to metals.", "A label such as C1 counts that element's sites, in the structure's order.", "The formation energy is relative to graphite, H₂ molecules, O₂ molecules and solid Br₂.", "Our list of phases has no other structure of this formula, so none was compared.", "In a crystal of molecules, the gap in r²SCAN+rVV10 was typically 35 to 45% narrower than by G₀W₀ in our tests."], "values": {"formation_energy_eV_per_atom": -0.149, "energy_above_hull_meV_per_atom": 212, "cohesive_energy_eV_per_atom": 4.97, "band_gap_eV": 3.36, "gap_is_direct": true, "least_direct_gap_eV": 3.36, "density_g_per_cm3": 1.69, "volume_Å3_per_atom": 10.09, "magnetic_order": "none", "covalent_groups_of_non_metals_per_formula_unit": {"C12H11BrO2": 1}, "dimensions_of_bonding": 0, "is_polar": true, "nearest_neighbours_Å": {"C–H": 1.08, "C–O": 1.23, "C–C": 1.36, "C–Br": 1.9}, "neighbours": {"C1, C6, C8, C9 and C12": "1 H at 1.08 Å and 2 C at 1.36 to 1.44 Å (C–C–C 119 to 121°)", "C2": "3 H at 1.09 Å and 1 C at 1.48 Å", "C3": "3 C (2 at 1.39 and 1 at 1.50 Å)", "C4 and C11": "1 O at 1.23 to 1.34 Å and 2 C at 1.36 to 1.52 Å", "C5": "1 H at 1.10 Å, 1 O at 1.46 Å and 2 C at 1.50 and 1.51 Å", "C7": "2 H at 1.09 and 1.10 Å (108° apart) and 2 C at 1.51 and 1.52 Å (C–C–C 108°)", "C10": "2 C at 1.39 Å (122° apart) and 1 Br at 1.90 Å", "H1, H2, H3, H4, H5, H6, H7, H8, H9, H10 and H11": "1 C at 1.08 to 1.10 Å", "O1": "2 C at 1.34 and 1.46 Å (115° apart)", "O2": "1 C at 1.23 Å", "Br": "1 C at 1.90 Å"}, "lowest_mixture_of_other_formulas": [{"formula": "C", "share_of_atoms": 0.404}, {"formula": "CH4", "space_group": "I-43m", "share_of_atoms": 0.288, "formation_energy_eV_per_atom": -0.258, "structure_is_from": "the Materials Project"}, {"formula": "(H3O)Br·2H2O", "space_group": "Cc", "share_of_atoms": 0.211, "formation_energy_eV_per_atom": -0.978, "structure_is_from": "the Materials Project"}, {"formula": "(H3O)Br", "space_group": "R3m", "share_of_atoms": 0.096, "formation_energy_eV_per_atom": -0.827, "structure_is_from": "the Materials Project"}], "energy_above_that_mixture_meV_per_atom": 212}, "structure": {"cell": {"a": 5.401, "b": 8.893, "c": 10.921, "beta": 91.05}, "sites": [["C", "2a", 0.0083, 0.0079, 0.105], ["C", "2a", 0.0357, 0.9242, 0.7251], ["C", "2a", 0.0428, 0.4485, 0.7802], ["C", "2a", 0.0901, 0.5658, 0.3112], ["C", "2a", 0.1199, 0.8274, 0.2723], ["C", "2a", 0.1448, 0.616, 0.9486], ["C", "2a", 0.2031, 0.8469, 0.4045], ["C", "2a", 0.2493, 0.5, 0.718], ["C", "2a", 0.2912, 0.5743, 0.3881], ["C", "2a", 0.3504, 0.6637, 0.8852], ["C", "2a", 0.3703, 0.7157, 0.4391], ["C", "2a", 0.4046, 0.6079, 0.77], ["H", "2a", -0.0441, 0.4139, 0.1753], ["H", "2a", 0.0593, 0.3268, 0.3138], ["H", "2a", 0.0414, 0.8439, 0.4639], ["H", "2a", 0.1022, 0.6617, 0.0377], ["H", "2a", 0.1704, 0.97, 0.0565], ["H", "2a", 0.227, 0.9263, 0.6937], ["H", "2a", 0.2903, 0.4553, 0.6282], ["H", "2a", 0.2962, 0.9545, 0.419], ["H", "2a", 0.2838, 0.8143, 0.215], ["H", "2a", 0.3766, 0.4705, 0.4194], ["H", "2a", 0.5619, 0.6495, 0.7203], ["O", "2a", 0.018, 0.1863, 0.7402], ["O", "2a", 0.4505, 0.2303, 0.4902], ["Br", "2a", 0.4397, 0.3122, 0.0434]], "relaxed_in": "r²SCAN+rVV10", "before_relaxation": {"source": "a measured one from the Crystallography Open Database", "space_group": "P2_1", "cell": {"a": 5.589, "b": 9.069, "c": 11.255, "beta": 92.84}, "sites": [["C", "2a", 0.0059, 0, 0.1069], ["C", "2a", 0.02, 0.9311, 0.7294], ["C", "2a", 0.0371, 0.445, 0.7809], ["C", "2a", 0.0962, 0.5701, 0.3109], ["C", "2a", 0.1232, 0.8264, 0.2718], ["C", "2a", 0.1399, 0.6055, 0.9474], ["C", "2a", 0.207, 0.8479, 0.4006], ["C", "2a", 0.2303, 0.4998, 0.7233], ["C", "2a", 0.2869, 0.5795, 0.3893], ["C", "2a", 0.3339, 0.6536, 0.888], ["C", "2a", 0.3643, 0.7198, 0.4391], ["C", "2a", 0.3828, 0.6043, 0.7768], ["H", "2a", 0.01, 0.4193, 0.166], ["H", "2a", 0.036, 0.3583, 0.303], ["H", "2a", 0.057, 0.8483, 0.448], ["H", "2a", 0.092, 0.6593, 0.029], ["H", "2a", 0.149, 0.9793, 0.07], ["H", "2a", 0.19, 0.9373, 0.705], ["H", "2a", 0.275, 0.4673, 0.64], ["H", "2a", 0.293, 0.9403, 0.427], ["H", "2a", 0.295, 0.8203, 0.221], ["H", "2a", 0.377, 0.4703, 0.411], ["H", "2a", 0.495, 0.6403, 0.737], ["O", "2a", 0.0084, 0.1892, 0.741], ["O", "2a", 0.4651, 0.2334, 0.488], ["Br", "2a", 0.4568, 0.295, 0.0368]]}}, "measured": ["The calculation began from the structure of COD 4020637 (Journal of Organic Chemistry, 2005, doi:10.1021/jo051458s)."], "notes_on_the_results": {"notes": ["DFT reaches this structure both by itself and after a learned potential has taken the relaxation's first steps. No distortion of lower symmetry was looked for, except any that an order of spins or orbitals brings, so the crystal may be unstable against one.", "Its volume ends 8% smaller than in the measured structure from which it began. The calculation leaves out thermal and zero-point expansion.", "The strongest bonds, judged by their lengths, form separate C₁₂H₁₁O₂Br groups, and the shortest contact between those is H–H at 2.30 Å. Between atoms other than H it is C–O at 3.15 Å.", "No moments survive from a start with parallel spins.", "The band gap is direct, at the zone-boundary point k = (0.5, 0, −0.5). Here k is in the reciprocal axes of the conventional cell."]}, "run_times": {"relaxation_and_ground_state": ["The learned potential PET-MAD, first guess at the structure, which DFT may not use (52 atoms): 24 s on 4 vCPUs (Intel Xeon).", "r²SCAN+rVV10 single point, 2 runs (52 atoms, 16 k-points, spin-polarised): 17 s each on 16 vCPUs (AMD EPYC).", "r²SCAN+rVV10 relaxation, 5 runs (52 atoms): from 11 s (12 k-points, 5 steps) to 33 s (16 k-points, 13 steps) on 16 vCPUs (AMD EPYC), summing to 1.7 min.", "r²SCAN+rVV10 single point with band energies, 2 runs (52 atoms, 24 k-points): 8 s (bands at 5 k-points) and 22 s (bands at 54 k-points) on 16 vCPUs (AMD EPYC).", "Together these used 46 vCPU-minutes."]}}